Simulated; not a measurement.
{"formula": "CaCuCrS3", "space_group": "P2_1/m", "property": "infrared spectrum", "method": {"name": "r²SCAN, from the harmonic vibrations at Γ and the Born charges, with those charges from Berry phases, and with the electronic permittivity in HSE06", "program": "dft", "known_error": "In our tests of r²SCAN on 200 measured infrared and Raman lines of 41 crystals, half of the frequencies were within 1.6% and nine in ten within 7%, soft ones worst, but no intensity was compared with a measurement; none of those tests was on a magnet."}, "notes": ["In our tests HSE06's electronic permittivity was 5% below the measured one in MnO, and 7 to 25% below PBEsol+U's in four oxides.", "By symmetry, the optical modes are 12Ag + 6Bg, seen in Raman spectra alone; and 5Au + 10Bu, seen in infrared spectra alone.", "Only a few kinds of bond are examined in naming a mode's motion, so it may also stretch others.", "The lines are at their harmonic, transverse frequencies. Stability away from Γ wasn't calculated. Intensities are areas, averaged over directions and for a mole of the formula as it's written. A relative one has the largest as 100, and is null where symmetry forbids the line. Brackets give the direction of the field that is absorbed. Only the main shares of the kinetic energy are given.", "The remaining notes are on the crystal's structure and ground state.", "r²SCAN can choose the wrong magnetic order, or give one to a crystal that really has none."], "caution": "Some of these results are doubtful; see the notes after them.", "structure": {"cell": {"a": 7.368, "b": 3.668, "c": 8.228, "beta": 104.81}, "sites": [["Ca", "2e", 0.2023, 0.25, 0.2525], ["Cu", "2e", 0.0857, 0.25, 0.5904], ["Cr", "2e", 0.669, 0.25, 0.1559], ["S", "2e", 0.1151, 0.25, 0.8716], ["S", "2e", 0.554, 0.25, 0.8546], ["S", "2e", 0.7478, 0.25, 0.4676]], "relaxed_in": "r²SCAN", "starting_structure": "a calculated one from the Open Quantum Materials Database"}, "values": {"infrared_active_lines": 15, "strongest_line_cm-1": 281, "its_intensity_km_per_mol": 524, "total_intensity_km_per_mol": 2329, "highest_polar_longitudinal_frequency_cm-1": 351, "lines": [{"frequency_cm-1": 72, "symmetry": "Bu (⊥ b)", "relative_intensity": 1, "raman_active": false, "kinetic_energy": "Cu 45%, S 26%, Ca 20%"}, {"frequency_cm-1": 87, "symmetry": "Au (∥ b)", "relative_intensity": 0, "raman_active": false, "kinetic_energy": "Cu 58%, S 27%"}, {"frequency_cm-1": 90, "symmetry": "Ag", "relative_intensity": null, "raman_active": true, "kinetic_energy": "Cu 48%, Ca 23%, S 16%"}, {"frequency_cm-1": 117, "symmetry": "Ag", "relative_intensity": null, "raman_active": true, "kinetic_energy": "Ca 37%, Cu 34%, S 16%"}, {"frequency_cm-1": 123, "symmetry": "Bg", "relative_intensity": null, "raman_active": true, "kinetic_energy": "Ca 63%, S 21%"}, {"frequency_cm-1": 130, "symmetry": "Bu (⊥ b)", "relative_intensity": 0, "raman_active": false, "kinetic_energy": "Cu 59%, S 24%"}, {"frequency_cm-1": 131, "symmetry": "Bg", "relative_intensity": null, "raman_active": true, "kinetic_energy": "Cu 47%, S 32%, Cr 21%"}, {"frequency_cm-1": 147, "symmetry": "Ag", "relative_intensity": null, "raman_active": true, "kinetic_energy": "Cu 63%, Ca 19%"}, {"frequency_cm-1": 148, "symmetry": "Bu (⊥ b)", "relative_intensity": 20, "raman_active": false, "kinetic_energy": "Ca 57%, S 21%, Cr 18%"}, {"frequency_cm-1": 157, "symmetry": "Au (∥ b)", "relative_intensity": 14, "raman_active": false, "kinetic_energy": "Ca 76%, Cr 16%"}, {"frequency_cm-1": 164, "symmetry": "Bg", "relative_intensity": null, "raman_active": true, "kinetic_energy": "Ca 32%, Cr 27%, Cu 24%"}, {"frequency_cm-1": 165, "symmetry": "Ag", "relative_intensity": null, "raman_active": true, "kinetic_energy": "Ca 57%, S 21%, Cu 18%"}, {"frequency_cm-1": 180, "symmetry": "Ag", "relative_intensity": null, "raman_active": true, "kinetic_energy": "Cr 33%, Ca 28%, S 23%"}, {"frequency_cm-1": 189, "symmetry": "Bu (⊥ b)", "relative_intensity": 84, "raman_active": false, "kinetic_energy": "Ca 66%, S 27%"}, {"frequency_cm-1": 219, "symmetry": "Ag", "relative_intensity": null, "raman_active": true, "kinetic_energy": "S 46%, Cr 30%, Ca 21%"}, {"frequency_cm-1": 220, "symmetry": "Bu (⊥ b)", "relative_intensity": 35, "raman_active": false, "kinetic_energy": "S 62%, Cu 21%", "motion": "stretches Cu–S"}, {"frequency_cm-1": 221, "symmetry": "Au (∥ b)", "relative_intensity": 51, "raman_active": false, "kinetic_energy": "S 83%, Cr 16%", "motion": "stretches Cr–S"}, {"frequency_cm-1": 228, "symmetry": "Au (∥ b)", "relative_intensity": 1, "raman_active": false, "kinetic_energy": "S 82%", "motion": "stretches Cu–S"}, {"frequency_cm-1": 238, "symmetry": "Bg", "relative_intensity": null, "raman_active": true, "kinetic_energy": "S 77%, Cr 22%", "motion": "stretches Cr–S"}, {"frequency_cm-1": 246, "symmetry": "Ag", "relative_intensity": null, "raman_active": true, "kinetic_energy": "S 79%"}, {"frequency_cm-1": 248, "symmetry": "Bu (⊥ b)", "relative_intensity": 71, "raman_active": false, "kinetic_energy": "S 76%", "motion": "stretches Cr–S and Cu–S"}, {"frequency_cm-1": 264, "symmetry": "Ag", "relative_intensity": null, "raman_active": true, "kinetic_energy": "S 83%", "motion": "stretches Cu–S"}, {"frequency_cm-1": 269, "symmetry": "Bg", "relative_intensity": null, "raman_active": true, "kinetic_energy": "S 73%, Cu 19%", "motion": "stretches Cu–S"}, {"frequency_cm-1": 277, "symmetry": "Bu (⊥ b)", "relative_intensity": 18, "raman_active": false, "kinetic_energy": "S 70%, Cr 25%", "motion": "stretches Cr–S"}, {"frequency_cm-1": 279, "symmetry": "Bg", "relative_intensity": null, "raman_active": true, "kinetic_energy": "S 79%", "motion": "stretches Cr–S"}, {"frequency_cm-1": 281, "symmetry": "Au (∥ b)", "relative_intensity": 100, "raman_active": false, "kinetic_energy": "S 64%, Cr 33%", "motion": "stretches Cr–S"}, {"frequency_cm-1": 285, "symmetry": "Ag", "relative_intensity": null, "raman_active": true, "kinetic_energy": "S 70%, Cr 29%", "motion": "stretches Cr–S"}, {"frequency_cm-1": 297, "symmetry": "Bu (⊥ b)", "relative_intensity": 18, "raman_active": false, "kinetic_energy": "S 70%, Cr 26%", "motion": "stretches Cr–S"}, {"frequency_cm-1": 300, "symmetry": "Ag", "relative_intensity": null, "raman_active": true, "kinetic_energy": "S 84%"}, {"frequency_cm-1": 308, "symmetry": "Ag", "relative_intensity": null, "raman_active": true, "kinetic_energy": "S 57%, Cr 40%", "motion": "stretches Cr–S"}, {"frequency_cm-1": 319, "symmetry": "Bu (⊥ b)", "relative_intensity": 17, "raman_active": false, "kinetic_energy": "S 76%, Cr 23%", "motion": "stretches Cr–S"}, {"frequency_cm-1": 324, "symmetry": "Bu (⊥ b)", "relative_intensity": 13, "raman_active": false, "kinetic_energy": "S 72%, Cr 25%", "motion": "stretches Cr–S and Cu–S"}, {"frequency_cm-1": 324, "symmetry": "Ag", "relative_intensity": null, "raman_active": true, "kinetic_energy": "S 94%"}]}, "ground_state": {"method": "r²SCAN", "program": "dft", "energy_above_hull_meV_per_atom": 61, "magnetic_order": "antiferromagnetic"}, "notes_on_the_results": {"notes": ["The second strongest line, at 189 cm⁻¹, is 84% as strong as the strongest, so a small error could make them change places.", "The Born charges, as means over directions and each element's atoms, are 2.98 for Ca, 0.47 for Cu, 2.60 for Cr and −2.02 for S. A line's dipole needn't follow from the mean Born charges, since their principal values run from 2.60 to 3.72 for Ca, from 1.13 to 3.50 for Cr and from −3.11 to −1.24 for S.", "The remaining notes are on the crystal's structure and ground state.", "Without a U, the gap in r²SCAN of a compound with moments on an open d shell can be several times too narrow."]}, "run_times": {"this_property": ["r²SCAN finite-difference Γ-point phonons with their ground state (24 atoms, 100 k-points, spin-polarised): 53 min on 16 vCPUs (Intel Xeon).", "r²SCAN single point with Berry-phase polarisation, 25 runs (24 atoms, 150 k-points, spin-polarised): 22 s to 3.2 min each on 16 vCPUs, summing to 28 min.", "HSE06 single point (24 atoms, 18 k-points, spin-polarised): 2.5 min on 16 vCPUs (Intel Xeon).", "HSE06 DFPT permittivity and Born charges with their ground state (24 atoms, 18 k-points, further k-points of its own for the field's response, spin-polarised): 52 min on 32 vCPUs (Intel Xeon).", "Together these used 50 vCPU-hours."]}}